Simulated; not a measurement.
{"formula": "Ag0.75Cu1.25CdSiS4", "space_group": "Pmn2_1", "property": "random alloy", "of": {"alloy": "(Ag1-xCux)2CdSiS4", "x": 0.625}, "method": {"name": "r²SCAN on a special quasirandom cell of 128 atoms, at 0 K and without the entropy of mixing; the gap is HSE06's without spin–orbit coupling, self-consistent on one k-point, plus what a dense mesh adds in the end members, and with degenerate band edges averaged", "program": "The DFT code, and icet 4.0 for the arrangement", "known_error": "In our tests on 80 compounds of Cu or Ag, HSE06 missed the measured gap by 0.35 eV on average, and was usually too narrow; in 15 alloys, mostly of tetrahedral semiconductors, its bowing was 0.2 eV off on average."}, "notes": ["The distances are means over each shared site's 4 nearest atoms.", "The formation energy is relative to fcc Cu, fcc Ag, hcp Cd, diamond Si and orthorhombic S₈."], "structure": {"cell": {"a": 7.668, "b": 6.621, "c": 6.371}, "sites": [[{"Ag": 0.375, "Cu": 0.625}, "4b", 0.2466, 0.1756, 0], ["Cd", "2a", 0, 0.3516, 0.491], ["Si", "2a", 0, 0.6792, 0.9896], ["S", "2a", 0, 0.3704, 0.8908], ["S", "2a", 0, 0.6992, 0.3246], ["S", "4b", 0.224, 0.8351, 0.8704]], "relaxed_in": "r²SCAN", "starting_structure": "one between the relaxed Ag2CdSiS4 and Cu2CdSiS4, both begun in the structure of Ag2CdSiS4, which is a calculated one from the Materials Cloud three-dimensional crystals database, as copied in the data set Massive Atomic Diversity"}, "values": {"band_gap_eV": 2.24, "band_gap_with_spin_orbit_eV": 2.23, "gap_type": "direct", "valence_top_at": "Γ", "conduction_bottom_at": "Γ", "bowing_at_this_x_eV": 0.19, "end_members_gaps_in_this_structure_eV": {"Ag2CdSiS4": 2.2, "Cu2CdSiS4": 2.34}, "mixing_energy_meV_per_atom": 9.8, "interaction_parameter_eV_per_shared_site": 0.166, "formation_energy_eV_per_atom": -0.607, "density_g_per_cm3": 4.41, "volume_Å3_per_atom": 20.22, "volume_above_vegards_law_percent": -0.2, "mean_nearest_neighbour_distances_Å": {"Ag–S": 2.52, "Cu–S": 2.32}}, "ground_state": {"method": "r²SCAN", "program": "dft", "energy_above_hull_meV_per_atom": 10}, "notes_on_the_results": {"notes": ["The structure is the supercell's average, in Ag2CdSiS4's symmetry, and the atoms lie up to 0.24 Å from its sites. A learned potential took the relaxation's first steps, and DFT finished it."]}, "run_times": {"this_property": ["r²SCAN single point, 2 runs (16 atoms): 17 s (36 k-points, spin-polarised) and 30 s (120 k-points) on 4 vCPUs (AMD EPYC).", "r²SCAN relaxation (16 atoms, 36 k-points, 6 steps): 15 s on 16 vCPUs (AMD EPYC).", "r²SCAN single point with band energies (16 atoms, 36 k-points, bands at 66 k-points): 10 s on 16 vCPUs (AMD EPYC).", "r²SCAN single point with band energies (16 atoms, 36 k-points, bands at 4 k-points): 16 s on 4 vCPUs (AMD EPYC).", "The learned potential PET-MAD, first guess at the structure, which DFT may not use (16 atoms): 9 s on 4 vCPUs (Intel Xeon).", "r²SCAN single point, 5 runs (16 atoms): from 23 s (64 k-points) to 31 s (36 k-points, spin-polarised) on 4 vCPUs (Intel Xeon), summing to 2.3 min.", "r²SCAN relaxation, 3 runs (16 atoms): from 18 s (24 k-points, 2 steps) to 32 s (36 k-points, 6 steps) on 4 vCPUs (Intel Xeon), summing to 72 s.", "r²SCAN relaxation (128 atoms, 2×2×2 k-mesh, 5 steps): 4.8 min on 16 vCPUs (Intel Xeon).", "r²SCAN single point with band energies, 2 runs: 17 s (16 atoms, 36 k-points, bands at 72 k-points) and 45 s (128 atoms, 1 k-point, bands at 2 k-points) on 16 vCPUs (Intel Xeon).", "r²SCAN single point with band energies, 3 runs (16 atoms): from 9 s (36 k-points, bands at 4 k-points) to 30 s (8 k-points, bands at 2 k-points) on 4 vCPUs, summing to 53 s.", "The learned potential PET-MAD, relaxations of the shaken end members, with the choice of their supercell (128 atoms): 89 s on 4 vCPUs (AMD EPYC).", "HSE06 single point with band energies, 4 runs (16 atoms, bands at 2 k-points): from 25 s (36 k-points) to 71 s (8 k-points) on 16 vCPUs (Intel Xeon), summing to 3.1 min.", "icet and the learned potential PET-MAD, search for a special quasirandom structure, and its relaxation to start DFT from (128 atoms): 1.9 min on 4 vCPUs (AMD EPYC).", "r²SCAN+SOC single point with band energies, 2 runs (16 atoms, 8 k-points, bands at 2 k-points): 67 to 72 s each on 4 vCPUs (Intel Xeon).", "HSE06 single point with unfolded bands (128 atoms, 1 k-point, bands at 2 k-points): 60 min on 32 vCPUs (Intel Xeon).", "Together these used 35 vCPU-hours.", "Its runs, timed or not, include those on its pure end members."]}}